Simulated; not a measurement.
{"formula": "LiMnF4", "space_group": "I4_1md", "property": "relaxed structure and formation energy", "method": {"name": "r²SCAN+U (U = 1.7 eV on Mn)", "program": "dft", "known_error": "On oxides and halides with a U in our tests, it missed measured formation enthalpies by 0.03 eV per atom and volumes by 1% on average. Its competing phases and elements may have used any of our builds. Put on one zero, their energies agreed within 0.13 meV per atom in nine of ten, but about one magnetic run in fifty ended in another state."}, "notes": ["A learned potential took the relaxation's first steps, and DFT finished it. No distortion of lower symmetry was looked for, except any that an order of spins or orbitals brings, so the crystal may be unstable against one.", "The hull is built from a list of measured and predicted phases of these elements, in the same method. Most of those were relaxed by a learned potential and then loosely by DFT, which in a few left the potential's cell as it was.", "The energies of the metals with a U, and of O₂, F₂ and Cl₂, each have a shift that is fitted to measured formation enthalpies.", "In our tests on fluorides of Cr and Co, the method favoured the metal's higher valence by about 0.2 eV per metal atom, which bears on the energy above the hull.", "A label such as F1 counts that element's sites, in the structure's order.", "The formation energy is relative to bcc Li, Mn's fitted energy and F₂'s fitted energy.", "In our tests on five chlorides and bromides, the gap in r²SCAN with a U was up to 1.5 eV too narrow. We have tested no fluoride, whose gap may be several eV too narrow.", "r²SCAN+U can choose the wrong magnetic order, or give one to a crystal that really has none."], "caution": "Some of these results are doubtful; see the notes after them.", "values": {"formation_energy_eV_per_atom": -2.94, "energy_above_hull_meV_per_atom": 0, "band_gap_eV": 2.05, "gap_is_direct": false, "least_direct_gap_eV": 2.17, "density_g_per_cm3": 3.43, "volume_Å3_per_atom": 11.12, "magnetic_order": "ferromagnetic", "kind_of_order_is_decided_in_this_method": true, "net_moment_μB_per_formula_unit": 4.0, "dimensions_of_bonding": 3, "is_polar": true, "nearest_neighbours_Å": {"Mn–F": 1.84, "Li–F": 1.99}, "neighbours": {"Li": "6 F (2 at 1.99, 2 at 2.02 and 2 at 2.10 Å) [LiF₆ octahedron, angles 76 to 102°]", "Mn": "6 F (2 at 1.84, 2 at 1.87 and 2 at 2.14 Å) [MnF₆ octahedron, uneven bonds, angles 83 to 94°]", "F1": "2 Mn at 1.87 and 2.14 Å and 1 Li at 2.02 Å", "F2": "1 Mn at 1.84 Å and 2 Li at 1.99 and 2.10 Å"}, "shortest_distances_of_other_pairs_Å": {"Li–Mn": 2.84, "Li–Li": 3.68, "Mn–Mn": 3.68}, "lowest_mixture_of_other_formulas": [{"formula": "Li2MnF5", "space_group": "C2/c", "share_of_atoms": 0.667, "formation_energy_eV_per_atom": -3.005, "structure_is_from": "the Materials Project"}, {"formula": "MnF3", "space_group": "C2/c", "share_of_atoms": 0.333, "formation_energy_eV_per_atom": -2.774, "structure_is_from": "the Materials Project"}], "energy_above_that_mixture_meV_per_atom": -12}, "structure": {"cell": {"a": 6.76, "c": 5.84}, "sites": [["Li", "4a", 0, 0, 0], ["Mn", "4a", 0, 0, 0.4859], ["F", "8b", 0, 0.1837, 0.7265], ["F", "8b", 0, 0.1898, 0.2599]], "relaxed_in": "r²SCAN+U (U = 1.7 eV on Mn)", "before_relaxation": {"source": "a calculated one from the Alexandria database", "space_group": "I4_1md", "cell": {"a": 6.873, "c": 5.976}, "sites": [["Li", "4a", 0, 0, 0], ["Mn", "4a", 0, 0, 0.4858], ["F", "8b", 0, 0.184, 0.7253], ["F", "8b", 0, 0.1894, 0.2605]]}}, "notes_on_the_results": {"notes": ["Through its 6 F, Li shares edges with 2 Mn, and corners with 4 Li (Li–F–Li 129°) and 4 Mn. Through its 6 F, Mn shares edges with 2 Li, and corners with 4 Li and 4 Mn (Mn–F–Mn 133°).", "Another structure of this formula, one built by analogy with a form of LiVF₄, in space group P2_1/c, lies 5 meV per atom below the crystal, which counts as a tie, and its volume is about 2% smaller.", "Occupations of the d shells' natural orbitals, out of 1 for each spin, with U = 1.7 eV on Mn: Mn, majority 0.99 × 3, 0.98, 0.37 and minority 0.21, 0.11, 0.08, 0.06 × 2.", "The electrons with a U may settle in several states, and this is the lowest that a search found in this cell.", "The band gap is indirect, from Γ to the zone-boundary point k = (0.5, 0, 0.5). Both edges of the gap belong to the majority spin. The least direct gap within one spin lies at a point near k = (0, 0, 0.2). Here k is in the reciprocal axes of the conventional cell."]}, "run_times": {"relaxation_and_ground_state": ["The learned potential PET-OMat, first guess at the structure, which DFT may not use (12 atoms): 12 s on 4 vCPUs (AMD EPYC).", "r²SCAN+U single point, 12 runs (spin-polarised): from 10 s (12 atoms, 4×4×4 k-mesh, light settings) to 31 s (12 atoms, 384 k-points) on 4 vCPUs (Intel Xeon), summing to 3.5 min.", "r²SCAN+U single point, 3 runs (spin-polarised): from 25 s (48 atoms, 16 k-points, light settings) to 2.6 min (48 atoms, 96 k-points) on 16 vCPUs (Intel Xeon), summing to 3.5 min.", "r²SCAN+U search for the lowest filling of the orbitals, 2 runs (12 atoms, 3×3×3 k-mesh, spin-polarised, light settings): 11 to 14 s each on 4 vCPUs (Intel Xeon).", "r²SCAN+U relaxation (12 atoms, 4×4×4 k-mesh, spin-polarised, 7 steps): 31 s on 4 vCPUs (Intel Xeon).", "r²SCAN+U single point with band energies, 2 runs (12 atoms, 384 k-points, spin-polarised): 21 s (bands at 26 k-points) and 29 s (bands at 51 k-points) on 16 vCPUs (Intel Xeon).", "Together these used 87 vCPU-minutes."]}}